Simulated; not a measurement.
{"material": "A free film of wurtzite (P6₃mc) AlN with (11-20) faces, 10 layers of cations thick, at its crystal's own lattice, with 3 × (HF taken up) on each face of the cell", "series": ["A free film of wurtzite (P6₃mc) AlN with (11-20) faces, 10 layers of cations thick, at its crystal's own lattice, with both faces ended alike. What changes is the ending.", "A free film of wurtzite (P6₃mc) AlN with (11-20) faces, 10 layers of cations thick, at its crystal's own lattice, with n × (HF taken up) on each face of the cell. What changes is the number n.", "A free film of a compound in the phase wurtzite (P6₃mc) with (11-20) faces, 10 layers of cations thick, at its crystal's own lattice, with 3 × (HF taken up) on each face of the cell. What changes is the compound."], "method": "Plane-wave PAW DFT in VASP 6.6.1, with static nuclei and a 600 eV cutoff, on a neutral periodic film of Al20N20F6H6 with 14 Å of vacuum and a dipole correction. It was cut from the crystal's r²SCAN+rVV10 structure (indexed on a cell of 3.102, 3.102 and 4.970 Å at 90.0°, 90.0° and 120.0°), with a face of 4.970 × 5.372 Å at 90.0°. Energies are on a 2×3 k-mesh that is shifted off Γ. Levels are on a 4×4 one with Γ, which can miss a band's edge, and so are HSE06's energies, as differences from r²SCAN+rVV10's. One-shot HSE06 is HSE06's energy and levels on r²SCAN+rVV10's orbitals, without self-consistency. There is no vibrational energy, substrate or electrode. The learned potential PET-MAD, with an electrostatic term of ours, relaxed 740 arrangements of a face on 2 cuts of the crystal, with the inside held, and then 48 whole films. It also relaxed 9 starts made from the forms that like films take at another thickness or strain, in a smaller cell or in a like compound. With steps from PET-MAD, r²SCAN+rVV10 relaxed 5 structures, and this is the lowest that keeps the phase. The others ended +0.38, +0.86, +0.86 and +1.01 eV from it. No larger cell was searched, and no other phase unless this film or a like one fell into it. Every atom was free, with no symmetry. The other functionals' values are single points on that structure and on its crystal's. By our own marks, a film keeps its phase if at most a twentieth of its middle layers' bonds break, as few are new, and as vectors they lie within 0.28 Å of the crystal's on average. A bond that moves by over 1.2 Å counts as broken.", "known_errors": ["We have no measured energy for this sort of ending.", "The crystals' ionisation energies in HSE06, one-shot or self-consistent, against 9 from photoemission on oxides and GaN: 7% off on average (our mark is 10%), and 3 are too large in size; the changes between them are 71% off (mark 50%), and 24 of 27 go the right way. This missed our marks.", "A search with twice the effort, from another seed, found a lower form, by over 0.02 J/m², in 3 of 34 films with an ending or moved ions that keep their phase. The largest gain was 0.09 J/m², or 8% of their mean surface energy.", "The records give the forms so found, but a film with no such start may have missed as much.", "With hydrogen on the faces, the levels depend on which of several nearly tied arrangements is lowest. In 33 of our first 94 watered films with several forms, those within 0.1 eV of each other differed by over 0.5 eV in the vacuum's step, and by up to 1.9 eV, or 30% of an ionisation energy.", "In PBEsol, Quantum ESPRESSO's energies for each area differ from VASP's by 1.1% on average, in 82 of our bare films.", "On average over the 39 of our bare AlN films that had both, one-shot HSE06 differs from self-consistent HSE06 by 0.2% in the energy for each area, +0.12 eV (+1.9%) in the ionisation energy and +0.01 eV (+0.3%) in the gap."], "doubts": ["It was cut through a plane of cations, which left at least one face grooved or stepped, with its outer plane only partly filled. Its layers here are equal groups of cations in order of their heights as cut, and one may span two planes."], "thickness_at_the_crystal's_density_nm": 1.55, "r²SCAN+rVV10_phase": "Of the 48 bonds that its middle has as cut, it has broken 0, and it has made 0 new. As vectors they lie 0.02 Å from the crystal's. The coordination there is 4.0. So it keeps its phase.", "energies": {"about": "The film's energy over that of its crystal and the gases, for the area of its two faces, so it's their mean. The cell takes up 6 HF, as free molecules at 0 K.", "surface_energy_J_per_m2": {"r²SCAN+rVV10": -2.192, "r²SCAN": -2.23, "PBEsol": -1.955, "LDA": -2.425, "one-shot HSE06": -1.922}, "the_compound's_usual_phase": "wurtzite (P6₃mc)", "the_film's_energy_over_that_phase's_crystal_and_the_gases_meV_per_cation": {"r²SCAN+rVV10": -365.3, "r²SCAN": -371.7, "PBEsol": -325.7, "LDA": -404.1, "one-shot HSE06": -320.3}, "coverage": "11.24 × (HF taken up) per nm²", "energy_of_the_change_from_the_bare_film_eV": {"for": "each (HF taken up)", "r²SCAN+rVV10": -2.741, "r²SCAN": -2.651, "PBEsol": -2.443, "LDA": -2.78, "one-shot HSE06": -2.43, "methods_agree_on_the_sign": "yes"}}, "r²SCAN+rVV10_stress": {"about": "The film's stress beyond its crystal's, as the mean of its two faces. It's positive where a face would shrink, and x is along the cell's first axis.", "surface_stress_N_per_m": {"xx": -2.88, "yy": -3.37, "xy": 0.0}}, "r²SCAN+rVV10_polarisation": {"cations'_mean_shift_against_the_anions_along_x_y_and_the_normal_A": {"in_the_crystal": [0.588, 0.0, 0.0], "in_the_film's_middle": [0.589, 0.0, 0.0]}, "about_that_shift": "The film's is the crystal's, plus the mean change in each middle cation's offset from the centre of the 5 anions that are its nearest in the unstrained crystal.", "that_shift_in_the_middle_along_the_crystal's_as_percent_of_it": 100}, "levels_eV": {"the_top's_vacuum_over_the_bottom's": {"r²SCAN+rVV10": 0.0, "r²SCAN": 0.0, "PBEsol": 0.0, "LDA": 0.0}, "about_the_edges": "Against the vacuum beside each face. The film's own edges are its last filled and first empty levels, wherever in the film they lie. The crystal's edges are those of the bulk, placed by the mean potential at the middle layers' cations, so they leave out surface states and confinement.", "the_film's_own_edges": {"r²SCAN+rVV10": {"top": {"ionisation_energy": 8.06, "electron_affinity": 3.04}, "bottom": {"ionisation_energy": 8.06, "electron_affinity": 3.04}, "gap": 5.03}, "one-shot HSE06": {"top": {"ionisation_energy": 8.63, "electron_affinity": 2.87}, "bottom": {"ionisation_energy": 8.63, "electron_affinity": 2.87}, "gap": 5.77}}, "the_crystal's_edges": {"r²SCAN+rVV10": {"top": {"ionisation_energy": 8.03, "electron_affinity": 3.11}, "bottom": {"ionisation_energy": 8.03, "electron_affinity": 3.11}, "gap": 4.92}, "one-shot HSE06": {"top": {"ionisation_energy": 8.59, "electron_affinity": 2.99}, "bottom": {"ionisation_energy": 8.59, "electron_affinity": 2.99}, "gap": 5.6}}, "change_in_the_crystal's_ionisation_energy_from_the_bare_film_as_the_faces'_mean": {"r²SCAN+rVV10": 1.81, "one-shot HSE06": 1.81, "methods_agree_on_the_sign": "yes"}}, "r²SCAN+rVV10_structure": {"about": "Coordinations are Hoppe's effective ones, with their weighted bond lengths. An anion's charge is Bader's, with its hydrogens'. A face's anions are those down to 1.2 Å under its outer layer of cations.", "space_group_within_0.05_A": "P2_1", "its_cut_leaves_two_like_faces": true, "the_crystal": {"coordination": 4.0, "bond_A": 1.888, "bader_charge_e": 2.41, "anions": ["2 N on 4 cations at 1.89 Å, -2.41 e"]}, "layers_of_cations_from_the_top": {"coordination": [4.7, 4.0, 4.0, 4.0, 4.0, 4.0, 4.0, 4.0, 4.0, 4.7], "bond_A": [1.844, 1.881, 1.885, 1.888, 1.888, 1.888, 1.888, 1.885, 1.881, 1.844], "bader_charge_e": [2.49, 2.42, 2.42, 2.42, 2.42, 2.42, 2.42, 2.42, 2.42, 2.49]}, "each_face's_anions_and_any_foreign_ones_inside": {"top": ["1 F on 1 cation at 1.67 Å, -0.85 e", "2 F on 2 cations at 1.86 Å, -0.89 e", "1 N on 4 cations at 1.87 Å, -2.38 e", "1 NH on 3 cations at 1.89 Å, -1.61 e", "1 NH2 on 2 cations at 1.92 Å, -0.78 e"], "bottom": ["1 F on 1 cation at 1.67 Å, -0.85 e", "2 F on 2 cations at 1.86 Å, -0.89 e", "1 N on 4 cations at 1.87 Å, -2.38 e", "1 NH on 3 cations at 1.89 Å, -1.61 e", "1 NH2 on 2 cations at 1.92 Å, -0.78 e"]}, "cell_A": [[4.97, 0.0, 0.0], [0.0, 5.372, 0.0], [0.0, 0.0, 32.6]], "fractional_positions": {"F": "0.8193 0.2991 0.7858; 0.0674 0.9396 0.7507; 0.8797 0.5797 0.7247; 0.3793 0.4205 0.2754; 0.5661 0.0606 0.2493; 0.3192 0.7007 0.2142", "H": "0.4467 0.2234 0.7632; 0.4329 0.4921 0.7444; 0.4579 0.7669 0.7140; 0.9574 0.2333 0.2859; 0.9326 0.5085 0.2556; 0.9461 0.7772 0.2368", "Al": "0.9892 0.2617 0.7419; 0.0015 0.8281 0.6938; 0.5019 0.1696 0.6888; 0.9961 0.3311 0.6432; 0.5066 0.6626 0.6415; 0.0002 0.8320 0.5958; 0.5002 0.1655 0.5948; 0.0001 0.3330 0.5477; 0.5006 0.6665 0.5474; 0.0003 0.8332 0.5002; 0.5003 0.1666 0.4998; 0.0005 0.3334 0.4526; 0.5000 0.6668 0.4523; 0.9999 0.8344 0.4052; 0.4999 0.1679 0.4043; 0.0062 0.3374 0.3585; 0.4958 0.6689 0.3568; 0.0015 0.8306 0.3112; 0.5011 0.1720 0.3063; 0.4886 0.7384 0.2581", "N": "0.3661 0.3171 0.7387; 0.8719 0.1533 0.6892; 0.3796 0.8372 0.6876; 0.8849 0.6655 0.6434; 0.3784 0.3334 0.6425; 0.8814 0.1659 0.5951; 0.3824 0.8328 0.5950; 0.8822 0.6665 0.5478; 0.3819 0.3332 0.5475; 0.8820 0.1666 0.5001; 0.3820 0.8333 0.4999; 0.8818 0.6667 0.4525; 0.3820 0.3334 0.4522; 0.8821 0.1671 0.4050; 0.3812 0.8341 0.4049; 0.8781 0.6666 0.3575; 0.3845 0.3345 0.3566; 0.8792 0.1629 0.3124; 0.3714 0.8468 0.3108; 0.8657 0.6834 0.2613"}}, "notes_on_the_results": {"doubts": ["It lies on another cut of the crystal than the one that breaks the fewest bonds, on which it ended higher or left its phase. Like films may lie on either cut, and a difference between them can be mainly due to that.", "The bare film that its change counts from lies on another cut of the crystal, so that change includes rearranging the film from one cut to the other."]}, "run_times": ["a crystal's r²SCAN+rVV10 relaxation in VASP, with steps from PET-MAD (4 atoms): 162 s on 8 vCPUs (AMD EPYC).", "a search of the faces with the learned potential PET-MAD, 6 runs (40 to 52 atoms): 148 to 362 s each on 16 vCPUs (AMD EPYC, Intel Xeon).", "a film's r²SCAN+rVV10 relaxation in VASP, with steps from PET-MAD, 6 runs (40 to 52 atoms): 494 to 1,079 s each on 16 vCPUs (AMD EPYC, Intel Xeon).", "relaxations with the learned potential PET-MAD, 4 runs (52 atoms): 27 to 42 s each on 8 vCPUs (AMD EPYC, Intel Xeon).", "a film's single points in VASP, in r²SCAN+rVV10, r²SCAN, PBEsol and the LDA, with Bader's charges by critic2, 2 runs (40 to 52 atoms): 481 to 650 s each on 16 vCPUs (AMD EPYC, Intel Xeon).", "a film's one-shot HSE06 single point in VASP, after one in r²SCAN+rVV10 (52 atoms): 548 s on 32 vCPUs (AMD EPYC).", "a crystal's single points in VASP, in r²SCAN+rVV10, r²SCAN, PBEsol and the LDA, with Bader's charges by critic2, 2 runs (4 atoms): 127 to 229 s each on 8 vCPUs (AMD EPYC, Intel Xeon).", "a crystal's one-shot HSE06 single point in VASP, after one in r²SCAN+rVV10, 2 runs (4 atoms): 73 to 125 s each on 8 vCPUs (AMD EPYC, Intel Xeon).", "a film's one-shot HSE06 single point in VASP, after one in r²SCAN+rVV10 (40 atoms): 622 s on 16 vCPUs (AMD EPYC).", "a molecule's r²SCAN+rVV10 relaxation in VASP, and its single points in the other functionals (2 atoms): 496 s on 16 vCPUs (AMD EPYC)."]}